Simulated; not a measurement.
{"formula": "MgB9N", "space_group": "R-3m", "property": "point defect", "of": {"defect": "P on N's site"}, "method": {"name": "HSE06 supercell at one k-point, with the atoms held where r²SCAN left them after a search in PBEsol, and corrected for its size", "program": "VASP 6.6.1, with our DFT code for the band gap and the permittivities, our DFT code for the step to the valence-band top, and pydefect 0.10.1 for the correction", "known_error": "This sort of defect wasn't checked systematically, but donors' levels deeper than 0.1 eV were 0.3 eV from measured ones on average, and anion vacancies' 0.5 eV. Any check of this hybrid's levels against measurement, here or in the notes, used r²SCAN's step from the supercell's highest filled level to the valence-band top. None was repeated with the hybrid's own step, which is used here. That step is calculated in our DFT code, and is taken to be the same in VASP."}, "notes": ["Charges from +2 to −2 were calculated, in a supercell of 88 atoms whose images lie 9.2 Å apart. There, at one mean-value k-point, away from Γ, VASP relaxed 13 defect structures with PBEsol, and then, with r²SCAN, the best at each charge that the defect held. A relaxation stops, often at its first step in the second functional, once it is predicted to gain under 4 meV more in the first or 8 meV in the second, and that gain is counted. One that runs out of steps may have up to 50 meV left. The size correction (after Kumagai and Oba) uses a static permittivity of 9.3 to 17.5 by axis.", "An electron that might trap itself beside it wasn't sought. Only the nearest neighbours are listed, so longer bonds may be left out.", "The remaining notes are on the crystal's structure and ground state.", "The gap in r²SCAN is typically 20 to 30% too narrow, by our tests."], "values": {"host_band_gap_eV": 2.37, "stable_charges": [0], "transition_levels": []}, "structure": {"cell": {"a": 5.478, "c": 19.987}, "sites": [["Mg", "6c", 0, 0, 0.1959], ["B", "18h", 0.1059, 0.8941, 0.5362], ["B", "18h", 0.1078, 0.8922, 0.0676], ["B", "18h", 0.1562, 0.8438, 0.6827], ["N", "6c", 0, 0, 0.3004]], "relaxed_in": "r²SCAN", "starting_structure": "a measured one from the Crystallography Open Database"}, "ground_state": {"method": "r²SCAN", "program": "our DFT code", "energy_above_hull_meV_per_atom": 0, "magnetic_order": "none"}, "notes_on_the_results": {"notes": ["VASP then ran HSE06 on four of the defect's structures and on the perfect cell, with the atoms held. Those are the states that were stable in r²SCAN or might become so, and the hybrid hasn't tested any other charge. The valence-band top is the perfect cell's highest level, moved by HSE06's own step from its k-point to the true top, and the gap of 2.4 eV is HSE06's by our DFT code. The step from the perfect cell's highest filled level to the valence-band top is 0.56 eV, by two HSE06 runs in our DFT code on r²SCAN's structures: the perfect supercell at its one k-point, and the crystal's own cell on a k-mesh. Having only one k-point shifts that level, usually downwards through the exact exchange, and counting the step from it cancels that error.", "The defect is neutral at every Fermi level, with no level found in the gap. No positive state was found to be stable in the gap (though the crossing (+1/0) lies only 0.08 eV inside the valence band). No negative state was found to be stable in the gap (though the crossing (0/−1) lies only 0.41 eV inside the conduction band).", "Counting from the valence-band top, the study from r²SCAN's energies, in the same gap, has (+1/0) at 0.11 eV.", "At a charge of 0, it has 3 B at 1.79 Å, where N had 3 B at 1.52 Å."]}, "run_times": {"this_property": ["Our DFT code, r²SCAN single point (22 atoms, 108 k-points): 7 s on 4 vCPUs (Intel Xeon 6975P-C).", "Our DFT code, HSE06 single point with band energies (22 atoms, 108 k-points, bands at 3 k-points): 1.8 min on 16 vCPUs (Intel Xeon).", "Our DFT code, r²SCAN single point with band energies (22 atoms, 128 k-points, bands at 4 k-points): 5 s on 4 vCPUs (Intel Xeon 6975P-C).", "Our DFT code, r²SCAN DFPT Γ-point phonons, permittivity and Born charges with their ground state (22 atoms, 108 k-points, 108-point k-mesh for the density and further k-points of its own for the field's response): 21 s on 16 vCPUs (AMD EPYC).", "pydefect, finite-size charge corrections, 40 runs: 2 to 6 s each on 4 vCPUs (AMD EPYC), summing to 2.2 min.", "Our DFT code, HSE06 single point of the perfect supercell for the step to the valence-band top (88 atoms, 1 k-point): 27 s on 16 vCPUs (Intel Xeon).", "Our DFT code, HSE06 single point with band edges for the step to the valence-band top (22 atoms, 144 k-points): 37 s on 16 vCPUs (Intel Xeon).", "Its runs, timed or not, include those on the perfect crystal, and the semilocal search for the defect's structures."]}}